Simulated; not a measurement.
{"formula": "Ba3Se2S", "space_group": "P-3m1", "property": "relaxed structure and formation energy", "method": {"name": "r²SCAN+rVV10", "program": "dft", "known_error": "On compounds with a large volume per atom in our tests, it missed measured formation enthalpies by 0.06 eV per atom and volumes by 1.7% on average. Its competing phases and elements may have used one too. Put on one zero, their energies agreed within 0.13 meV per atom in nine of ten, but about one magnetic run in fifty ended in another state."}, "notes": ["A learned potential took the relaxation's first steps, and DFT finished it. No distortion of lower symmetry was looked for, except any that an order of spins or orbitals brings, so the crystal may be unstable against one.", "The hull is built from a list of measured and predicted phases of these elements, in the same method. Most of those were relaxed by a learned potential and then loosely by DFT, which in a few left the potential's cell as it was.", "A label such as Ba1 counts that element's sites, in the structure's order.", "The formation energy is relative to bcc Ba, trigonal Se and orthorhombic S₈.", "Our list of phases has no other structure of this formula, so none was compared.", "The gap in r²SCAN+rVV10 is typically 20 to 30% too narrow, by our tests."], "structure": {"cell": {"a": 4.621, "c": 11.323}, "sites": [["Ba", "1a", 0, 0, 0], ["Ba", "2d", "1/3", "2/3", 0.3405], ["Se", "2d", "1/3", "2/3", 0.8298], ["S", "1b", 0, 0, 0.5]], "relaxed_in": "r²SCAN+rVV10", "before_relaxation": {"source": "a calculated one from the Open Quantum Materials Database", "space_group": "P-3m1", "cell": {"a": 4.668, "c": 11.45}, "sites": [["Ba", "1a", 0, 0, 0], ["Ba", "2d", "1/3", "2/3", 0.3403], ["Se", "2d", "1/3", "2/3", 0.8298], ["S", "1b", 0, 0, 0.5]]}}, "values": {"formation_energy_eV_per_atom": -2.409, "energy_above_hull_meV_per_atom": 4, "cohesive_energy_eV_per_atom": 4.94, "band_gap_eV": 2.33, "gap_is_direct": false, "least_direct_gap_eV": 2.51, "density_g_per_cm3": 4.77, "volume_Å3_per_atom": 34.89, "magnetic_order": "none", "dimensions_of_bonding": 3, "is_polar": false, "nearest_neighbours_Å": {"Ba–S": 3.22, "Ba–Se": 3.29}, "neighbours": {"Ba1": "6 Se at 3.29 Å [BaSe₆ octahedron]", "Ba2": "3 S at 3.22 Å and 3 Se at 3.29 Å [BaS₃Se₃ octahedron]", "Se": "6 Ba at 3.29 Å", "S": "6 Ba at 3.22 Å"}, "lowest_mixture_of_other_formulas": [{"formula": "BaSe", "space_group": "Fm-3m", "share_of_atoms": 0.667, "formation_energy_eV_per_atom": -2.395, "structure_is_from": "the Materials Project"}, {"formula": "BaS", "space_group": "Fm-3m", "share_of_atoms": 0.333, "formation_energy_eV_per_atom": -2.448, "structure_is_from": "the Materials Project"}], "energy_above_that_mixture_meV_per_atom": 4}, "notes_on_the_results": {"notes": ["Through its 6 Se, Ba1 shares edges with 12 Ba, and corners with 6 Ba (Ba–Se–Ba 180°). Through its 3 Se and 3 S, Ba2 shares edges with 12 Ba, and corners with 6 Ba (Ba–S/Se–Ba 180°).", "The relaxed crystal is itself among the listed phases, one from OQMD.", "No moments survive from a start with parallel spins.", "The band gap is indirect, from Γ to M. The least direct gap lies at M."]}, "run_times": {"relaxation_and_ground_state": ["The learned potential PET-MAD, first guess at the structure, which DFT may not use (6 atoms): 11 s on 4 vCPUs (AMD EPYC).", "r²SCAN+rVV10 single point, 2 runs (6 atoms): 8 s (50 k-points, spin-polarised) and 12 s (243 k-points) on 4 vCPUs (AMD EPYC).", "r²SCAN+rVV10 relaxation (6 atoms, 50 k-points, 5 steps): 14 s on 4 vCPUs (AMD EPYC).", "r²SCAN+rVV10 single point with band energies, 2 runs (6 atoms, 50 k-points): 8 s (bands at 20 k-points) and 13 s (bands at 52 k-points) on 4 vCPUs (AMD EPYC).", "Together these used 4.4 vCPU-minutes."]}}